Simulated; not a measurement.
{"formula": "CsNa3Li12Ge4O16", "space_group": "I4/m", "property": "electric field gradients and quadrupole couplings", "method": {"name": "r²SCAN", "program": "dft", "known_error": "In our tests on 74 crystals, 83 quadrupole couplings of various elements lay typically 10% from the measured ones, and within 25% four times in five, though small ones can be far off."}, "notes": ["The gradients are for atoms at rest. Vzz is the tensor's principal value of largest size. A coupling is the size of eQVzz/h, for the isotope's tabulated quadrupole moment Q (Stone, IAEA, INDC(NDS)-0833, 2021). A site's number counts its element's sites in the structure's order.", "The remaining notes are on the crystal's structure and ground state.", "The gap in r²SCAN is typically 20 to 30% too narrow, by our tests."], "structure": {"cell": {"a": 11.141, "c": 6.472}, "sites": [["Cs", "2a", 0, 0, 0], ["Na", "2b", 0, 0, 0.5], ["Na", "4d", 0, 0.5, 0.25], ["Li", "8h", 0.0787, 0.284, 0], ["Li", "16i", 0.1013, 0.7662, 0.2547], ["Ge", "8h", 0.2184, 0.5812, 0], ["O", "8h", 0.096, 0.6798, 0], ["O", "8h", 0.1617, 0.4321, 0], ["O", "16i", 0.0894, 0.1938, 0.2748]], "relaxed_in": "r²SCAN", "starting_structure": "a calculated one from the Materials Project"}, "values": {"sites": {"Cs": {"Vzz_1e21_V_per_m2": -1.6, "asymmetry": 0.0, "isotope": "133Cs", "quadrupole_coupling_size_MHz": 0.132, "highest_NQR_line_MHz": 0.028}, "Na1": {"Vzz_1e21_V_per_m2": 0.47, "asymmetry": 0.0, "Vzz_axis": "along c", "isotope": "23Na", "quadrupole_coupling_size_MHz": 1.18, "highest_NQR_line_MHz": 0.588}, "Na2": {"Vzz_1e21_V_per_m2": -0.43, "asymmetry": 0.0, "Vzz_axis": "along c", "isotope": "23Na", "quadrupole_coupling_size_MHz": 1.07, "highest_NQR_line_MHz": 0.536}, "Li1": {"Vzz_1e21_V_per_m2": 0.079, "asymmetry": 0.69, "isotope": "7Li", "quadrupole_coupling_size_MHz": 0.077, "highest_NQR_line_MHz": 0.041}, "Li2": {"Vzz_1e21_V_per_m2": 0.23, "asymmetry": 0.6, "isotope": "7Li", "quadrupole_coupling_size_MHz": 0.222, "highest_NQR_line_MHz": 0.118}, "Ge": {"Vzz_1e21_V_per_m2": 3.55, "asymmetry": 0.03, "isotope": "73Ge", "quadrupole_coupling_size_MHz": 16.8, "highest_NQR_line_MHz": 2.8}, "O1": {"Vzz_1e21_V_per_m2": 8.76, "asymmetry": 0.07, "isotope": "17O", "quadrupole_coupling_size_MHz": 5.42, "highest_NQR_line_MHz": 1.62}, "O2": {"Vzz_1e21_V_per_m2": 7.44, "asymmetry": 0.06, "isotope": "17O", "quadrupole_coupling_size_MHz": 4.6, "highest_NQR_line_MHz": 1.38}, "O3": {"Vzz_1e21_V_per_m2": 8.04, "asymmetry": 0.07, "isotope": "17O", "quadrupole_coupling_size_MHz": 4.98, "highest_NQR_line_MHz": 1.49}}}, "ground_state": {"method": "r²SCAN", "program": "dft", "energy_above_hull_meV_per_atom": 1, "magnetic_order": "none"}, "run_times": {"this_property": ["r²SCAN single point with electric field gradients (36 atoms, 96 k-points): 8 s on 16 vCPUs (AMD EPYC)."]}}